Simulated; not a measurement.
{"material": "amorphous Sn₅₅Ga₂₅Si₂₀ oxide", "nominal_atomic_percent": {"Ga": 8.7, "O": 65.22, "Si": 6.96, "Sn": 19.13}, "how_its_cells_were_made": "The learned potential PET-MAD-S 1.6 cooled 6 melts of about 100 atoms (starting temperature 3200 to 3800 K) at 71 to 83 K/ps, with its pressure corrected to DFT's, to 45% of their starting temperature, and then to 300 K in a few ps. VASP, in r²SCAN+rVV10 without spin, then relaxed each glass's atoms and volume at 0 K. Springs kept the hot anions from pairing. So fast a quench leaves more disorder than a real glass has, and the composition may really crystallise or unmix.", "cell": "Number 2 of 6. One cell's values scatter about the glass's.", "atoms_in_the_cell": {"Ga": 10, "O": 67, "Si": 7, "Sn": 19}, "structure": {"method": "A learned potential's quench, last relaxed in r²SCAN+rVV10 by our DFT code.", "cubic_cell_side_angstrom": 10.805, "positions_angstrom": {"Ga": [[4.65, 9.19, 3.24], [9.66, 9.28, 0.88], [1.84, 2.74, 4.43], [4.82, 10.61, 6.15], [6.54, 1.14, 3.96], [6.49, 10.56, 0.96], [2.58, 3.25, 7.72], [0.0, 4.8, 3.99], [2.49, 8.82, 5.25], [8.44, 6.69, 9.59]], "O": [[2.54, 3.36, 9.65], [0.79, 4.17, 7.72], [8.31, 2.06, 3.67], [6.12, 1.2, 2.01], [2.5, 8.17, 10.54], [1.86, 4.47, 3.64], [4.5, 8.79, 9.16], [6.43, 10.43, 9.87], [5.24, 2.67, 3.91], [9.49, 1.77, 8.63], [10.15, 10.67, 2.2], [7.29, 4.54, 9.0], [4.6, 5.37, 4.83], [8.25, 5.54, 0.38], [3.05, 2.83, 1.37], [0.3, 1.82, 10.77], [6.29, 8.26, 3.56], [9.61, 8.52, 6.23], [7.78, 9.4, 1.6], [10.08, 5.85, 5.36], [0.04, 6.35, 2.87], [10.62, 4.73, 10.21], [0.35, 9.67, 4.44], [6.35, 1.74, 5.92], [4.18, 5.0, 2.11], [4.0, 5.86, 9.78], [9.68, 7.54, 0.14], [0.17, 3.25, 5.12], [1.63, 7.22, 4.76], [9.7, 4.07, 2.55], [5.22, 10.67, 4.36], [8.53, 8.44, 8.68], [4.44, 6.57, 7.34], [5.37, 3.66, 0.08], [0.99, 1.32, 3.62], [8.96, 8.02, 3.34], [4.07, 7.86, 4.65], [2.49, 0.11, 1.17], [1.35, 6.42, 8.76], [2.88, 9.68, 3.56], [10.64, 10.12, 8.01], [2.92, 10.56, 5.99], [7.91, 10.4, 4.05], [1.61, 5.94, 0.81], [4.8, 0.47, 7.85], [9.57, 1.03, 6.03], [4.98, 9.51, 1.37], [0.79, 8.6, 1.58], [7.83, 4.58, 4.41], [3.15, 7.45, 2.19], [8.73, 3.41, 6.85], [3.07, 2.93, 5.77], [4.45, 1.03, 10.41], [7.46, 7.07, 6.14], [6.64, 2.02, 8.87], [6.6, 6.99, 9.17], [2.21, 8.53, 7.24], [9.41, 10.55, 10.41], [7.9, 10.36, 7.44], [8.49, 2.12, 0.25], [7.08, 3.76, 2.04], [1.47, 1.69, 7.51], [4.37, 3.69, 7.73], [6.36, 4.8, 6.62], [2.31, 10.79, 9.46], [5.63, 8.96, 6.63], [9.51, 5.88, 8.17]], "Si": [[9.67, 1.32, 10.24], [5.53, 0.92, 9.19], [7.7, 8.97, 3.23], [8.24, 3.64, 3.2], [0.18, 5.34, 8.75], [9.3, 9.37, 7.52], [1.94, 7.52, 1.13]], "Sn": [[7.42, 3.73, 10.77], [10.14, 5.75, 1.09], [10.55, 2.58, 6.97], [8.35, 5.29, 6.27], [1.71, 10.47, 7.62], [7.84, 1.59, 7.29], [1.3, 10.33, 2.66], [10.44, 7.71, 4.61], [6.5, 8.86, 8.43], [5.52, 5.24, 8.52], [3.07, 7.36, 8.63], [3.68, 9.83, 10.68], [2.23, 1.66, 10.69], [3.22, 4.65, 0.34], [3.12, 6.06, 3.65], [5.08, 3.07, 1.99], [5.58, 7.06, 5.67], [9.76, 0.58, 4.08], [5.05, 3.53, 5.73]]}}, "density": {"method": "The volume that VASP's r²SCAN+rVV10 gave after the learned potential's quench.", "known_error": "It was 4% from the measured density (root mean square) in 45 oxide glasses and dense films.", "g_per_cm3": 5.56}, "thermal_conductivity": {"method": "Calculated by the harmonic theory of Allen and Feldman, in r²SCAN+rVV10 without spin, by our plane-wave PAW DFT code. That relaxed the cell's atoms again at its volume, to 0.003 eV/Å, and found its force constants by perturbation theory, at 500 eV and Γ. They were interpolated to 4×4×4 wavevectors, with the long-ranged forces of the Born charges. A mode's diffusivity sums its couplings to the others by the heat flux, and we gave that sum's delta function a Gaussian's standard deviation of 1.2 meV, which is four spacings of the lower half of the modes. The modes have Bose–Einstein statistics, and the structure is frozen at every temperature. Anharmonicity, the long free paths of sound waves, any electrons' heat and a film's interfaces are left out.", "known_error": "It usually reads low, and it failed its check on films. For about 55 bulk oxide glasses at room temperature, it gave a median 0.8 of the measured value, and 0.65 to 1.1 for eight in ten. About a quarter of those were measured as diffusivities, which we multiplied by our own heat capacities. For 19 oxide and nitride films the median was 0.8 too, but that range was 0.5 to 1.6, and it predicted the changes between one laboratory's films no better than assuming none. In–Zn and In–Ga–Zn oxides read 0.45 to 0.75, and no oxide of Hf or Zr could be checked. Other temperatures are nearly unchecked, and the cold values can be much lower still, as Si₃N₄'s was at 100 K.", "at_300_k_w_per_m_k": 0.778, "along_x_y_and_z_at_300_k_w_per_m_k": [0.778, 0.763, 0.793], "by_temperature_w_per_m_k": {"100 K": 0.42, "150 K": 0.566, "200 K": 0.663, "250 K": 0.731, "300 K": 0.778, "400 K": 0.837, "500 K": 0.87, "600 K": 0.889}}, "dielectric_response": {"method": "Perturbation theory in r²SCAN+rVV10 by our DFT code, on a shifted 2×2×2 mesh, with the ions' part from the harmonic modes at Γ. One soft mode can dominate that part in a cell.", "known_error": "These weren't themselves checked against measurements. In 356 oxide cells both constants were a median 2% above those of a method in VASP, whose static constant erred by about 25% against measured oxides. That one was 1.6 to 1.8 times too high for five of nine films with much La or Zr, and only 0.4 to 0.6 of the four highest measured constants, those of Nb₂O₅, SrTa₂O₆, LaLuO₃ and a bismuth borate.", "electronic_dielectric_constant": 3.72, "static_dielectric_constant": 12.2, "mean_born_charges_e": {"Ga": 3.13, "O": -1.99, "Si": 3.39, "Sn": 4.1}}, "run_times": ["r²SCAN+rVV10 relaxation, perturbation theory with a field and Allen–Feldman sums in our DFT code (103 atoms): 514 s on 16 vCPUs (AMD EPYC)."]}